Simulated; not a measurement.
{"fragment": "AlH3F", "formula": "AlH3F", "face": "Ru(0001)", "about": "Part of a network of reactions for the thermal atomic layer deposition of Ru on itself. The slab was cut from the crystal at rev-vdW-DF2's lattice (a = 2.711, c = 4.276 Å), and is 6.4 Å thick, with its lowest 50% of atoms held. In rev-vdW-DF2's tests of this slab with Cl, CO and an adatom, a finer k-mesh than the energies' moved an energy of adsorption by up to 0.01 eV (0.5%), a wider cell (where the site was the same) by 0.01 eV (0.6%), and more held layers by 0.07 eV (3.3%), where the percentages are of those energies' mean size.", "method": "Plane-wave PAW DFT. rev-vdW-DF2 made the structures and vibrations, from starts that learned potentials proposed, and r²SCAN+rVV10, optB88-vdW and RPBE are single points on those structures. optB88-vdW is close kin to rev-vdW-DF2, so their agreement shows little, and RPBE has no dispersion, so it binds large fragments too weakly. A star marks what is adsorbed. Each fragment is alone in its cell on a clean face, where a film that grows is crowded and rough. Energies are electronic, with no zero-point energy unless they say so. The slab is Ru64, with its lowest 32 atoms held, in a cell of 1.02 nm² by 22.5 Å, with a dipole correction. Its k-mesh is 2×2 shifted for structures and 3×3 shifted for energies, which are extrapolated from a Gaussian smearing of 0.2 eV. Each energy had a search for lower electronic states. rev-vdW-DF2's also tested for a magnet, and the other methods have spin only where it found one. Free molecules and solids were relaxed in rev-vdW-DF2 too, in cells and meshes of their own, and each method has one cutoff for them and the slab. Atoms count as bonded within 1.22 times the sum of their covalent radii plus 0.1 Å, and hollows of different stacking aren't told apart. Wavenumbers are with the slab held still, so by the reduced mass the stretch of a bond to one of its atoms is too low, by up to about half where that atom is much the lighter.", "search": "The learned potential PET-MAD relaxed 40 starts, which were made by docking it at random sites. It then tried 16 changes to the lowest. Another learned potential relaxed 96 more starts. DFT relaxed 2 of the proposed structures.", "known_errors": ["Against 9 binding energies of H, O and small molecules on Ru, Rh and Ir, derived from measurements, the mean absolute error was 0.33 eV (29% of the mean size) in rev-vdW-DF2, 0.49 (43%) in r²SCAN+rVV10, 0.33 (29%) in optB88-vdW and 0.29 (25%) in RPBE. In rev-vdW-DF2, all of them were too strong. RPBE's error is mostly that of NH₃ and two alkanes, which it binds too weakly or not at all. In rev-vdW-DF2, 7 differences between them of over 0.2 eV (0.61 on average) were 25% off, and 100% had the right sign. So rev-vdW-DF2 missed our pass mark (0.2 eV and 25%, with differences under 50% off and 85% right in sign). Trends between faces are barely tested. No measured case had a halogen, a precursor or a large ligand, or was on Mo or a compound.", "In all 26 whole reactions that were checked against tabulated enthalpies (of metal halides, carbonyls and RuO₄), all four methods put the way from the gaseous precursor to the film too far uphill, by a mean 1.6 to 1.9 eV a molecule (47% to 57% of the mean size). Their spread doesn't show this error, and how it's shared among the steps is unknown.", "A random 75 early fragments were searched again, about three times as hard and from another seed. In rev-vdW-DF2 that found a state over 0.1 eV lower (3% of a mean formation energy) in 6 of them, by at most 0.8 eV. The larger ones among them had had about 50 to 65 starts on PET-MAD, where later ones have 112."], "first_starts_that_became_something_else_on_PET-MAD": {"AlH2F* + H*": 16, "AlF* + 3 H*": 7, "AlHF* + 2 H*": 3}, "formation_energy_eV": {"reaction": "Al(solid) + HF(g) + H2(g) → AlH3F*", "rev-vdW-DF2": -4.57, "r²SCAN+rVV10": -5.12, "optB88-vdW": -4.61, "RPBE": -3.84, "range": "1.28 eV, 28% of their mean size (0.55 eV without RPBE)", "signs": "agree"}, "in_rev-vdW-DF2": {"bonded": "Al to 3 Ru; H to 1 Ru (×3)", "bonds_to_the_slab_Å": {"Al1–Ru(s)": [2.53, 2.53, 2.53], "H3–Ru(s)": [1.68], "H4–Ru(s)": [1.68], "H5–Ru(s)": [1.68]}, "own_bonds_Å": {"Al1–F2": 1.66, "Al1–H3": 1.91, "Al1–H4": 1.91, "Al1–H5": 1.91}, "bader_charge_e": 0.25, "bader_charges_e": {"Al1": 2.25, "F2": -0.86, "H3": -0.38, "H4": -0.38, "H5": -0.38}, "work_function_eV": {"clean": 5.3, "with_it": 5.73}, "d_band_centre_of_the_bonded_atoms_when_clean_eV": -1.46, "largest_move_of_a_slab_atom_Å": 0.08, "wavenumbers_cm-1": "87 87 217 218 239 337 338 368 767 800 802 826 1720 1722 1732", "poses_and_their_eV_above_it_on_the_structures_mesh": [["Al to 3 Ru; H to 1 Ru (×3)", 0.0], ["Al to 3 Ru; H to 1 Ru (×3)", 0.06]], "structure_Å": "Al1 0.00 0.00 1.99; F2 0.00 0.00 3.65; H3 1.63 -0.95 1.71; H4 0.00 1.89 1.71; H5 -1.63 -0.95 1.71; Ru(s) -1.41 -0.82 0.05; Ru(s) 1.41 -0.81 0.05; Ru(s) 0.00 1.63 0.05"}, "run_times": ["a search for a fragment's poses with the learned potential PET-MAD (69 atoms): 134 s on 16 vCPUs (AMD EPYC).", "relaxations with a learned potential, and not DFT (69 atoms): 10 s on one shared H100.", "rev-vdW-DF2 relaxation of a slab, 3 runs (64 to 69 atoms): 29 to 84 s each on 16 vCPUs (AMD EPYC, Intel Xeon).", "rev-vdW-DF2 single point on a slab, with a search for lower electronic states, 3 runs (64 to 69 atoms): 16 to 372 s each on 16 vCPUs (AMD EPYC).", "r²SCAN+rVV10 single point on a slab, with a search for lower electronic states, 2 runs (64 to 69 atoms): 130 to 145 s each on 16 vCPUs (AMD EPYC).", "optB88-vdW single point on a slab, with a search for lower electronic states, 2 runs (64 to 69 atoms): 32 to 93 s each on 16 vCPUs (AMD EPYC, Intel Xeon).", "RPBE single point on a slab, with a search for lower electronic states, 2 runs (64 to 69 atoms): 24 to 48 s each on 16 vCPUs (AMD EPYC).", "rev-vdW-DF2 force constants of an adsorbate by finite differences in the DFT code (69 atoms): 743 s on 16 vCPUs (Intel Xeon)."]}